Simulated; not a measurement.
{"formula": "Zn2CrTa2O8", "space_group": "P-1", "property": "refractive index and optical absorption", "method": {"name": "r²SCAN+U by independent particles, moved to HSE06's gap, without excitons, local fields, phonons or spin–orbit coupling", "program": "dft", "known_error": "We have no test on magnets, and in our tests on 54 other crystals with direct gaps over 1.2 eV, it missed the refractive index measured below the gap by 3% on average."}, "notes": ["In a magnet one shift for all transitions is crude, and those within an ion's own shell, which colour many such crystals, are missing.", "The onsets share the error of HSE06's gap. In our tests on 44 magnetic insulators of 3d metals, HSE06 missed the measured gap, mostly an edge of absorption, by 0.7 eV on average, and was usually too wide.", "Coordinates of k are in the reciprocal axes of the conventional cell.", "The remaining notes are on the crystal's structure and ground state.", "In our tests on oxides, the gap in r²SCAN with a U missed measured ones by 0.5 eV on average, and was about as often too wide as too narrow.", "r²SCAN+U can choose the wrong magnetic order, or give one to a crystal that really has none."], "values": {"refractive_index_at_long_wavelengths": 2.12, "electronic_permittivity": 4.49, "refractive_index_at_589_nm": 2.21, "refractive_index_at_589_nm_by_polarisation": {"at 22° from c": 2.15, "at 4° from a": 2.18, "at 38° from b": 2.3}, "birefringence_at_long_wavelengths": 0.085, "birefringence_at_589_nm": 0.149, "abbe_number": null, "onset_of_direct_absorption_at_1_per_μm_eV": 2.62, "onset_above_band_gap_eV": 0.04, "onset_of_direct_absorption_at_10_per_μm_eV": 3.14, "direct_absorption_at_589_nm_per_μm": 0, "efficiency_of_an_ideal_solar_cell_0.5_μm_thick_by_direct_absorption_percent": 9.1}, "structure": {"cell": {"a": 5.205, "b": 5.946, "c": 9.985, "alpha": 104.79, "beta": 90.94, "gamma": 91.24}, "sites": [["Zn", "2i", 0.2379, 0.0677, 0.4398], ["Zn", "2i", 0.2652, 0.6269, 0.5581], ["Cr", "2i", 0.248, 0.8578, 0.0029], ["Ta", "2i", 0.2292, 0.4708, 0.234], ["Ta", "2i", 0.2666, 0.2133, 0.7645], ["O", "2i", 0.0671, 0.7085, 0.1455], ["O", "2i", 0.067, 0.4137, 0.6388], ["O", "2i", 0.0687, 0.2149, 0.1204], ["O", "2i", 0.1347, 0.9452, 0.6128], ["O", "2i", 0.3624, 0.3454, 0.3869], ["O", "2i", 0.414, 0.052, 0.882], ["O", "2i", 0.4365, 0.7923, 0.3644], ["O", "2i", 0.4427, 0.5153, 0.8539]], "relaxed_in": "r²SCAN+U (U = 1 eV on Cr)", "starting_structure": "a calculated one from the Materials Project"}, "ground_state": {"method": "r²SCAN+U", "program": "dft", "energy_above_hull_meV_per_atom": 73, "magnetic_order": "antiferromagnetic"}, "notes_on_the_results": {"notes": ["Every transition is moved up by 1.24 eV, which makes the least direct gap 2.61 eV, as in HSE06. The band gap in HSE06 is 2.58 eV, and without phonons nothing is absorbed between the two.", "The transition across r²SCAN+U's least direct gap, at a point near k = (−0.08, 0.15, 0.13), is weak: its Kane energy 2|p|²/m is 0.02 eV, as a mean over polarisations. No transition at that point up to 3.0 eV higher has a mean Kane energy of 1 eV.", "Some polarisation reaches 1 per μm at 2.61 eV, and at 3.07 eV all of them do, a spread of 0.46 eV. The first polarisation lies at 33° from b and the last nearly perpendicular to the bc plane, 54° apart. In between, the strongest absorption falls back to 0.51 per μm, at 2.87 eV.", "Up to 10 eV, the mean ε₂, smoothed by 0.1 eV, has peaks of 1.5 at 3.4 eV and 5.6 at 7.6 eV.", "The mean index rises by 0.1268 from 656 to 486 nm, for an Abbe number of 9.5, which doesn't count, since the crystal absorbs at or near those wavelengths.", "Sunlight (AM1.5G) offers 5.2 mA/cm² above the band gap of 2.58 eV, of which a film 500 nm thick on a mirror, with no reflection at its front, absorbs 4.3. With only the radiative loss of a perfect absorber with that gap, a film's efficiency would be 9.1%."]}, "run_times": {"this_property": ["HSE06 single point with band energies (26 atoms, 24 k-points, bands at 7 k-points, spin-polarised): 2.5 min on 16 vCPUs (Intel Xeon).", "r²SCAN+U single point with independent-particle optics (26 atoms, 140 k-points, 70-point k-mesh for the optics, 211 bands, k·p interpolation between the k-points, spin-polarised): 2.9 min on 16 vCPUs (AMD EPYC).", "r²SCAN+U single point with independent-particle optics (26 atoms, 140 k-points, 1 k-point for the optics, 63 empty bands, spin-polarised): 2.1 min on 16 vCPUs (AMD EPYC).", "Together these used 2.0 vCPU-hours."]}}